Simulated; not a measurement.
{"series": "In on Ge in SiGe", "what_changes": "the dopant's concentration, and with it the shape of its ordered array", "about": "These values are gathered from the members' own records, and the series may have further members that aren't given here. A pair of members is compared in the methods that have both. The methods disagree on it if two put it in opposite orders, each by more than any stated margin, and it's otherwise too close to tell if one is within that margin. Signs are counted likewise. A percentage is null where the mean size is within the margin. Agreement between methods doesn't show that they're right.", "quantities": [{"quantity": "free electrons for each dopant, with holes negative", "methods_and_checks": ["Plane-wave PAW calculations in VASP 6.6.1 (our patched build) of ordered supercells with the undoped lattice, on r²SCAN's structures (with rVV10 in a layered host), with no spin–orbit coupling. Our own script unfolds their bands onto the host's."], "members": [{"member": "0.926% of the Ge sites (2.2×10²⁰ cm⁻³)", "r²SCAN": -1.0, "TASK": -1.0, "LAK": -1.0}, {"member": "1.56% of the Ge sites (3.7×10²⁰ cm⁻³)", "r²SCAN": -1.0, "TASK": -1.0, "LAK": -1.0}, {"member": "3.12% of the Ge sites (7.3×10²⁰ cm⁻³)", "HSE06": -1.0, "r²SCAN": -1.0, "TASK": -1.0, "LAK": -1.0}, {"member": "3.7% of the Ge sites (8.7×10²⁰ cm⁻³)", "note": "In HSE06, r²SCAN, TASK and LAK its effect on the Fermi level is uncertain.", "HSE06": -1.0, "r²SCAN": -1.0, "TASK": -1.0, "LAK": -1.0}, {"member": "6.25% of the Ge sites (1.5×10²¹ cm⁻³)", "note": "In LAK it mixes so much with the band that its mass is rough.", "HSE06": -1.0, "r²SCAN": -1.0, "TASK": -1.0, "LAK": -1.0}], "agreement": {"margin": 0.15, "all methods": {"on_each_member's_sign": {"agree": 5, "disagree": 0}, "on_each_pair's_order": {"agree": 0, "disagree": 0, "too_close_to_tell": 10}}, "TASK against r²SCAN": {"on_each_member's_sign": {"agree": 5, "disagree": 0}, "on_each_pair's_order": {"agree": 0, "disagree": 0, "too_close_to_tell": 10}, "mean_difference": 0.0, "mean_absolute_difference_as_percent_of_the_mean_size": 0.0, "mean_absolute_difference_in_changes_between_members_as_percent_of_their_mean_size": null}, "LAK against r²SCAN": {"on_each_member's_sign": {"agree": 5, "disagree": 0}, "on_each_pair's_order": {"agree": 0, "disagree": 0, "too_close_to_tell": 10}, "mean_difference": 0.0, "mean_absolute_difference_as_percent_of_the_mean_size": 0.0, "mean_absolute_difference_in_changes_between_members_as_percent_of_their_mean_size": null}, "HSE06 against r²SCAN": {"on_each_member's_sign": {"agree": 3, "disagree": 0}, "on_each_pair's_order": {"agree": 0, "disagree": 0, "too_close_to_tell": 3}, "mean_difference": 0.0, "mean_absolute_difference_as_percent_of_the_mean_size": 0.0, "mean_absolute_difference_in_changes_between_members_as_percent_of_their_mean_size": null}}}, {"quantity": "the change in the gap between the host's band edges, at the undoped lattice, in eV", "methods_and_checks": ["Plane-wave PAW calculations in VASP 6.6.1 (our patched build) of ordered supercells with the undoped lattice, on r²SCAN's structures (with rVV10 in a layered host), with no spin–orbit coupling. Our own script unfolds their bands onto the host's. None of these functionals has the carriers' dynamical screening, which narrows a real doped crystal's gap, and only the hybrid has part of their exchange. The gap's narrowing by carriers missed our check: for Si in β-Ga₂O₃ and Zn in GaAs, HSE06 gave only about 12% of that inferred from measurements, and the meta-GGAs about 5%. For 11 isovalent dopants in tetrahedral hosts and In₂O₃, HSE06's change of gap, with the lattice free, always had the measured sign, and a median error of 0.02 eV, or 18% (15 to 34% in the meta-GGAs). It missed our check on the differences between one host's dopants. The array's shape matters. For 147 dopants in two shapes of cell, scaled to one concentration, r²SCAN's change of gap differed by a median of 0.012 eV (28% of it), and for one in ten by over 0.04 eV, or more than its own size. The edges are the host's own, at Γ and at 0.83 of the way from Γ to X, and each is the mean of any states that the dopant splits, at one k-point of the cell. Its own states, a split-off one or another valley may lie further into the gap."], "members": [{"member": "0.926% of the Ge sites (2.2×10²⁰ cm⁻³)", "r²SCAN": -0.045, "TASK": -0.052, "LAK": -0.053}, {"member": "1.56% of the Ge sites (3.7×10²⁰ cm⁻³)", "r²SCAN": -0.079, "TASK": -0.089, "LAK": -0.088}, {"member": "3.12% of the Ge sites (7.3×10²⁰ cm⁻³)", "HSE06": -0.127, "r²SCAN": -0.104, "TASK": -0.118, "LAK": -0.115}, {"member": "3.7% of the Ge sites (8.7×10²⁰ cm⁻³)", "note": "In HSE06, r²SCAN, TASK and LAK its effect on the Fermi level is uncertain.", "HSE06": -0.201, "r²SCAN": -0.162, "TASK": -0.18, "LAK": -0.176}, {"member": "6.25% of the Ge sites (1.5×10²¹ cm⁻³)", "note": "In LAK it mixes so much with the band that its mass is rough.", "HSE06": -0.17, "r²SCAN": -0.147, "TASK": -0.172, "LAK": -0.161}], "agreement": {"margin": 0.01, "all methods": {"on_each_member's_sign": {"agree": 5, "disagree": 0}, "on_each_pair's_order": {"agree": 9, "disagree": 0, "too_close_to_tell": 1}}, "TASK against r²SCAN": {"on_each_member's_sign": {"agree": 5, "disagree": 0}, "on_each_pair's_order": {"agree": 9, "disagree": 0, "too_close_to_tell": 1}, "mean_difference": -0.0148, "mean_absolute_difference_as_percent_of_the_mean_size": 13.8, "mean_absolute_difference_in_changes_between_members_as_percent_of_their_mean_size": 14.6}, "LAK against r²SCAN": {"on_each_member's_sign": {"agree": 5, "disagree": 0}, "on_each_pair's_order": {"agree": 10, "disagree": 0}, "mean_difference": -0.0112, "mean_absolute_difference_as_percent_of_the_mean_size": 10.4, "mean_absolute_difference_in_changes_between_members_as_percent_of_their_mean_size": 5.6}, "HSE06 against r²SCAN": {"on_each_member's_sign": {"agree": 3, "disagree": 0}, "on_each_pair's_order": {"agree": 3, "disagree": 0}, "mean_difference": -0.0283, "mean_absolute_difference_as_percent_of_the_mean_size": 20.6, "mean_absolute_difference_in_changes_between_members_as_percent_of_their_mean_size": 27.6}}}, {"quantity": "the change in the gap once the lattice is free, in eV", "methods_and_checks": ["Plane-wave PAW calculations in VASP 6.6.1 (our patched build) of ordered supercells with the undoped lattice, on r²SCAN's structures (with rVV10 in a layered host), with no spin–orbit coupling. Our own script unfolds their bands onto the host's. None of these functionals has the carriers' dynamical screening, which narrows a real doped crystal's gap, and only the hybrid has part of their exchange. The gap's narrowing by carriers missed our check: for Si in β-Ga₂O₃ and Zn in GaAs, HSE06 gave only about 12% of that inferred from measurements, and the meta-GGAs about 5%. For 11 isovalent dopants in tetrahedral hosts and In₂O₃, HSE06's change of gap, with the lattice free, always had the measured sign, and a median error of 0.02 eV, or 18% (15 to 34% in the meta-GGAs). It missed our check on the differences between one host's dopants. The array's shape matters. For 147 dopants in two shapes of cell, scaled to one concentration, r²SCAN's change of gap differed by a median of 0.012 eV (28% of it), and for one in ten by over 0.04 eV, or more than its own size. The edges are the host's own, at Γ and at 0.83 of the way from Γ to X, and each is the mean of any states that the dopant splits, at one k-point of the cell. Its own states, a split-off one or another valley may lie further into the gap. To that is added the undoped host's change of gap, in r²SCAN, under the strain that would free the doped cell."], "members": [{"member": "0.926% of the Ge sites (2.2×10²⁰ cm⁻³)", "r²SCAN": -0.041, "TASK": -0.048, "LAK": -0.049}, {"member": "1.56% of the Ge sites (3.7×10²⁰ cm⁻³)", "r²SCAN": -0.073, "TASK": -0.083, "LAK": -0.082}, {"member": "3.12% of the Ge sites (7.3×10²⁰ cm⁻³)", "HSE06": -0.114, "r²SCAN": -0.092, "TASK": -0.106, "LAK": -0.103}, {"member": "3.7% of the Ge sites (8.7×10²⁰ cm⁻³)", "note": "In HSE06, r²SCAN, TASK and LAK its effect on the Fermi level is uncertain.", "HSE06": -0.187, "r²SCAN": -0.148, "TASK": -0.166, "LAK": -0.161}, {"member": "6.25% of the Ge sites (1.5×10²¹ cm⁻³)", "note": "In LAK it mixes so much with the band that its mass is rough.", "HSE06": -0.146, "r²SCAN": -0.124, "TASK": -0.148, "LAK": -0.137}], "agreement": {"margin": 0.01, "all methods": {"on_each_member's_sign": {"agree": 5, "disagree": 0}, "on_each_pair's_order": {"agree": 10, "disagree": 0}}, "TASK against r²SCAN": {"on_each_member's_sign": {"agree": 5, "disagree": 0}, "on_each_pair's_order": {"agree": 10, "disagree": 0}, "mean_difference": -0.0146, "mean_absolute_difference_as_percent_of_the_mean_size": 15.3, "mean_absolute_difference_in_changes_between_members_as_percent_of_their_mean_size": 15.8}, "LAK against r²SCAN": {"on_each_member's_sign": {"agree": 5, "disagree": 0}, "on_each_pair's_order": {"agree": 10, "disagree": 0}, "mean_difference": -0.0108, "mean_absolute_difference_as_percent_of_the_mean_size": 11.3, "mean_absolute_difference_in_changes_between_members_as_percent_of_their_mean_size": 5.3}, "HSE06 against r²SCAN": {"on_each_member's_sign": {"agree": 3, "disagree": 0}, "on_each_pair's_order": {"agree": 3, "disagree": 0}, "mean_difference": -0.0277, "mean_absolute_difference_as_percent_of_the_mean_size": 22.8, "mean_absolute_difference_in_changes_between_members_as_percent_of_their_mean_size": 30.4}}}, {"quantity": "the Fermi level's depth into the valence band, in eV", "methods_and_checks": ["Plane-wave PAW calculations in VASP 6.6.1 (our patched build) of ordered supercells with the undoped lattice, on r²SCAN's structures (with rVV10 in a layered host), with no spin–orbit coupling. Our own script unfolds their bands onto the host's. The rise of the absorption edge, or of the Fermi level over the valence edge, missed our check: for 10 donors in oxides and GaN, HSE06's was always above the measured one, by a median of 0.24 eV, or 82%, and the meta-GGAs' by 0.23 to 0.29 eV. It had the right order in 39 of the 41 pairs of one lab's samples that differ by over 0.05 eV. Between two shapes of cell, for 120 donors and acceptors in r²SCAN, the dopant's effect on the Fermi level differed by a median of 0.006 eV (2% of its depth), and for one in ten by over 0.04 eV (9%). Its effect on the mass differed by under 4% of the mass for nine in ten."], "members": [{"member": "0.926% of the Ge sites (2.2×10²⁰ cm⁻³)", "r²SCAN": 0.127, "TASK": 0.141, "LAK": 0.12}, {"member": "1.56% of the Ge sites (3.7×10²⁰ cm⁻³)", "r²SCAN": 0.184, "TASK": 0.204, "LAK": 0.176}, {"member": "3.12% of the Ge sites (7.3×10²⁰ cm⁻³)", "HSE06": 0.276, "r²SCAN": 0.276, "TASK": 0.306, "LAK": 0.265}, {"member": "3.7% of the Ge sites (8.7×10²⁰ cm⁻³)", "note": "In HSE06, r²SCAN, TASK and LAK its effect on the Fermi level is uncertain.", "HSE06": 0.334, "r²SCAN": 0.327, "TASK": 0.36, "LAK": 0.315}, {"member": "6.25% of the Ge sites (1.5×10²¹ cm⁻³)", "note": "In LAK it mixes so much with the band that its mass is rough.", "HSE06": 0.403, "r²SCAN": 0.405, "TASK": 0.447, "LAK": 0.388}], "agreement": {"margin": 0.03, "all methods": {"on_each_member's_sign": {"agree": 5, "disagree": 0}, "on_each_pair's_order": {"agree": 10, "disagree": 0}}, "TASK against r²SCAN": {"on_each_member's_sign": {"agree": 5, "disagree": 0}, "on_each_pair's_order": {"agree": 10, "disagree": 0}, "mean_difference": 0.0278, "mean_absolute_difference_as_percent_of_the_mean_size": 10.5, "mean_absolute_difference_in_changes_between_members_as_percent_of_their_mean_size": 9.9}, "LAK against r²SCAN": {"on_each_member's_sign": {"agree": 5, "disagree": 0}, "on_each_pair's_order": {"agree": 10, "disagree": 0}, "mean_difference": -0.011, "mean_absolute_difference_as_percent_of_the_mean_size": 4.2, "mean_absolute_difference_in_changes_between_members_as_percent_of_their_mean_size": 3.4}, "HSE06 against r²SCAN": {"on_each_member's_sign": {"agree": 3, "disagree": 0}, "on_each_pair's_order": {"agree": 3, "disagree": 0}, "mean_difference": 0.00167, "mean_absolute_difference_as_percent_of_the_mean_size": 0.9, "mean_absolute_difference_in_changes_between_members_as_percent_of_their_mean_size": 7.0}}}, {"quantity": "the holes' optical mass, in free electron masses", "methods_and_checks": ["Plane-wave PAW calculations in VASP 6.6.1 (our patched build) of ordered supercells with the undoped lattice, on r²SCAN's structures (with rVV10 in a layered host), with no spin–orbit coupling. Our own script unfolds their bands onto the host's. The masses missed our check against measured plasma energies: for 10 pairs of host and dopant, HSE06's median error was 32%, and the meta-GGAs' 19 to 34%. In HSE06, Mo in In₂O₃ got no mass, and counts as a miss. P in Ge was within 1%, Sn in In₂O₃ about 10% too light, C in GaAs 45% too heavy, and Nb in SrTiO₃ 65% too light. Two labs' masses for Al in ZnO themselves differ by a factor of 1.8. Between two shapes of cell, for 120 donors and acceptors in r²SCAN, the dopant's effect on the Fermi level differed by a median of 0.006 eV (2% of its depth), and for one in ten by over 0.04 eV (9%). Its effect on the mass differed by under 4% of the mass for nine in ten."], "members": [{"member": "0.926% of the Ge sites (2.2×10²⁰ cm⁻³)", "r²SCAN": 0.291, "TASK": 0.267, "LAK": 0.313}, {"member": "1.56% of the Ge sites (3.7×10²⁰ cm⁻³)", "r²SCAN": 0.308, "TASK": 0.283, "LAK": 0.33}, {"member": "3.12% of the Ge sites (7.3×10²⁰ cm⁻³)", "HSE06": 0.321, "r²SCAN": 0.318, "TASK": 0.295, "LAK": 0.338}, {"member": "3.7% of the Ge sites (8.7×10²⁰ cm⁻³)", "note": "In HSE06, r²SCAN, TASK and LAK its effect on the Fermi level is uncertain.", "HSE06": 0.325, "r²SCAN": 0.325, "TASK": 0.303, "LAK": 0.346}, {"member": "6.25% of the Ge sites (1.5×10²¹ cm⁻³)", "note": "In LAK it mixes so much with the band that its mass is rough.", "HSE06": 0.345, "r²SCAN": 0.348, "TASK": 0.323, "LAK": 0.367}], "agreement": {"margin": 0.03, "all methods": {"on_each_member's_sign": {"agree": 5, "disagree": 0}, "on_each_pair's_order": {"agree": 3, "disagree": 0, "too_close_to_tell": 7}}, "TASK against r²SCAN": {"on_each_member's_sign": {"agree": 5, "disagree": 0}, "on_each_pair's_order": {"agree": 3, "disagree": 0, "too_close_to_tell": 7}, "mean_difference": -0.0238, "mean_absolute_difference_as_percent_of_the_mean_size": 7.5, "mean_absolute_difference_in_changes_between_members_as_percent_of_their_mean_size": null}, "LAK against r²SCAN": {"on_each_member's_sign": {"agree": 5, "disagree": 0}, "on_each_pair's_order": {"agree": 3, "disagree": 0, "too_close_to_tell": 7}, "mean_difference": 0.0208, "mean_absolute_difference_as_percent_of_the_mean_size": 6.5, "mean_absolute_difference_in_changes_between_members_as_percent_of_their_mean_size": null}, "HSE06 against r²SCAN": {"on_each_member's_sign": {"agree": 3, "disagree": 0}, "on_each_pair's_order": {"agree": 0, "disagree": 0, "too_close_to_tell": 3}, "mean_difference": 0.0, "mean_absolute_difference_as_percent_of_the_mean_size": 0.6, "mean_absolute_difference_in_changes_between_members_as_percent_of_their_mean_size": null}}}, {"quantity": "the holes' optical mass over that of the undoped host's rigid bands with as many, less one, in %", "methods_and_checks": ["Plane-wave PAW calculations in VASP 6.6.1 (our patched build) of ordered supercells with the undoped lattice, on r²SCAN's structures (with rVV10 in a layered host), with no spin–orbit coupling. Our own script unfolds their bands onto the host's. Between two shapes of cell, for 120 donors and acceptors in r²SCAN, the dopant's effect on the Fermi level differed by a median of 0.006 eV (2% of its depth), and for one in ten by over 0.04 eV (9%). Its effect on the mass differed by under 4% of the mass for nine in ten."], "members": [{"member": "0.926% of the Ge sites (2.2×10²⁰ cm⁻³)", "r²SCAN": 4.0, "TASK": 4.0, "LAK": 6.0}, {"member": "1.56% of the Ge sites (3.7×10²⁰ cm⁻³)", "r²SCAN": 6.0, "TASK": 6.0, "LAK": 8.0}, {"member": "3.12% of the Ge sites (7.3×10²⁰ cm⁻³)", "HSE06": 1.0, "r²SCAN": 2.0, "TASK": 2.0, "LAK": 3.0}, {"member": "3.7% of the Ge sites (8.7×10²⁰ cm⁻³)", "note": "In HSE06, r²SCAN, TASK and LAK its effect on the Fermi level is uncertain.", "HSE06": 0.0, "r²SCAN": 2.0, "TASK": 2.0, "LAK": 3.0}, {"member": "6.25% of the Ge sites (1.5×10²¹ cm⁻³)", "note": "In LAK it mixes so much with the band that its mass is rough.", "HSE06": 0.0, "r²SCAN": 2.0, "TASK": 2.0, "LAK": 2.0}], "agreement": {"margin": 8.0, "all methods": {"on_each_member's_sign": {"agree": 0, "disagree": 0, "too_close_to_tell": 5}, "on_each_pair's_order": {"agree": 0, "disagree": 0, "too_close_to_tell": 10}}, "TASK against r²SCAN": {"on_each_member's_sign": {"agree": 0, "disagree": 0, "too_close_to_tell": 5}, "on_each_pair's_order": {"agree": 0, "disagree": 0, "too_close_to_tell": 10}, "mean_difference": 0.0, "mean_absolute_difference_as_percent_of_the_mean_size": null, "mean_absolute_difference_in_changes_between_members_as_percent_of_their_mean_size": null}, "LAK against r²SCAN": {"on_each_member's_sign": {"agree": 0, "disagree": 0, "too_close_to_tell": 5}, "on_each_pair's_order": {"agree": 0, "disagree": 0, "too_close_to_tell": 10}, "mean_difference": 1.2, "mean_absolute_difference_as_percent_of_the_mean_size": null, "mean_absolute_difference_in_changes_between_members_as_percent_of_their_mean_size": null}, "HSE06 against r²SCAN": {"on_each_member's_sign": {"agree": 0, "disagree": 0, "too_close_to_tell": 3}, "on_each_pair's_order": {"agree": 0, "disagree": 0, "too_close_to_tell": 3}, "mean_difference": -1.67, "mean_absolute_difference_as_percent_of_the_mean_size": null, "mean_absolute_difference_in_changes_between_members_as_percent_of_their_mean_size": null}}}, {"quantity": "the lattice's mean linear strain over the dopants' density, in Å³", "methods_and_checks": ["r²SCAN in VASP 6.6.1 (our patched build): the stress of an ordered supercell, relaxed at the undoped lattice, over the host's stiffness. Against measured lattices, for 17 dopants in Si, Ge, diamond, GaAs, GaSb and two oxides, the median error in the strain over the dopants' density was 0.25 Å³, or 9%, with every sign right, which passed our check. In those oxides, Nb's in SrTiO₃ was 1% too large, and Sn's in In₂O₃ 37% too small. It has no layered host."], "members": [{"member": "0.926% of the Ge sites (2.2×10²⁰ cm⁻³)", "r²SCAN": 3.52}, {"member": "1.56% of the Ge sites (3.7×10²⁰ cm⁻³)", "r²SCAN": 3.6}, {"member": "3.12% of the Ge sites (7.3×10²⁰ cm⁻³)", "r²SCAN": 3.58}, {"member": "3.7% of the Ge sites (8.7×10²⁰ cm⁻³)", "note": "In HSE06, r²SCAN, TASK and LAK its effect on the Fermi level is uncertain.", "r²SCAN": 3.63}, {"member": "6.25% of the Ge sites (1.5×10²¹ cm⁻³)", "note": "In LAK it mixes so much with the band that its mass is rough.", "r²SCAN": 3.48}]}]}